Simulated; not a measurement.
{"defect": "H in place of O", "place": "1.5 Å from the electrode's outer plane at interface 1", "stack": "monoclinic HfO₂(010) between W(110) electrodes", "series": ["H in place of O, in a stack of monoclinic HfO₂(010) between W(110) electrodes, by its depth", "Impurities in place of O at interface 1, in a stack of monoclinic HfO₂(010) between W(110) electrodes, by the element", "H in place of O at the interface, for monoclinic HfO₂ between electrodes, by the electrode"], "model": "The clean cell has 243 atoms and an area of 107 Å², with sides of 10.6 and 10.2 Å. It repeats the electrode and the oxide with no vacuum, so it's a shorted capacitor with two interfaces, whose outer planes of metal are 21.1 Å apart. The electrode is 5 atomic planes of bcc W(110). It's strained by +1.9% and −1.6% in the plane, to fit the oxide, which has r²SCAN's lattice. The oxide has its exact formula, with no further oxygen for the electrode. From interface 1 to 2, its planes of 8 cations have 8, 16, 16, 16, 16, 16, 16 and 8 O atoms before, between and after them. The learned potential PET-MAD annealed its faces from 2200 K, with springs that kept the electrode whole and the layers from mixing. r²SCAN took the lowest of 3 such stacks, tried 14 local disturbances on it (none of the last round lowered it by over 0.06 eV), and relaxed its atoms and period. It is one model, and a real interface has many structures.", "method": "Plane-wave PAW DFT, with waves that fade out about a cutoff of 510 eV and end at 561, a shifted 2×2×1 k-mesh and 0.2 eV of Gaussian smearing, extrapolated to none. The meta-GGA r²SCAN relaxed all the atoms. The screened hybrid HSE06, the meta-GGA LAK and the GGA PBEsol are single points on its structures. Each functional's last run had a search for lower electronic states, and a free spin unless a note says otherwise. A hybrid gives the oxide the widest gap of these, and is the least suited to the metal. The learned potential PET-MAD relaxed 14 starts at this site. r²SCAN relaxed 3 of the resulting forms. Before r²SCAN's lowest form was chosen, another learned potential relaxed 64 distortions of the best so far, and r²SCAN relaxed 3 of the new forms that it gave. The lattice is the clean stack's. Every formation energy includes r²SCAN's step to a 4×4×1 mesh, which is −0.02 eV. The oxide's band edges are its bulk's in the same functional, lined up by the potential at its inner atoms. The cell is neutral, so any charge on the defect comes from the electrodes, whose Fermi level sets it. Every value is for this cell's 9.4 × 10¹³ defects per cm², with no correction to a lone defect. Inside the oxide that density favours smaller charges, lowers a positive defect's levels and raises a negative one's. No value has vibrations or temperature.", "known_errors": "Against 10 measured barriers for electrons, in stacks with stoichiometric interfaces, HSE06 was 1.34 eV off on average (42% of their size), mostly too low. That failed our check, as it did no better between like cases than predicting no change. Against 8 measured barriers for electrons, in stacks with oxidised interfaces, HSE06 was 0.80 eV off on average (25% of their size), mostly too low. That failed our check, as it did no better between like cases than predicting no change. A defect's shift of the barrier had the measured sign in 9 of 9 cases in HSE06, as a median over sites, though 7 of those medians were under 0.1 eV. No formation energy or size of a shift was checked. Where this model's barriers differ from a real gate's, a defect inside the oxide can take another charge there, and its energy differs by about its charge times that. In r²SCAN, doubling the cell's area (at one k-point) lowered the formation energies of charged defects inside the oxide by 0.07 to 0.21 eV in HfO₂ (four cases, averaging 3.5% of their mean size) and by 0.4 to 0.5 eV in SiO₂ (three, 23%). It moved two in amorphous Al₂O₃ by −0.1 and +0.7 eV, the second of which had rebuilt the small cell's glass, and two at an interface by up to 0.06 eV. A harder search, from other random starts, agreed within 0.02 eV in 22 of 23 sampled cases, and lowered one O vacancy in a glass by 1.4 eV (23%). Both used only PET-MAD. Further starts from another learned potential lowered 5 of 50 cases by over 0.1 eV, by a median of 0.4 eV (19%) and up to 4.8, and the method says whether this case had those. No search annealed, so a lower form can still be missed, above all in a glass.", "notes": ["In r²SCAN O79 has left its site, 1.4 Å from the electrode's outer plane at interface 1, for a place 1.9 Å away and 1.4 Å from the electrode's outer plane at interface 1. So the values are of the defect together with that rearrangement."], "conventions": "A formation energy exchanges atoms with H₂ molecules and O₂ molecules. Edges and peaks count from the Fermi level, and the near atoms' places from the defect, with z rising through the oxide from interface 1 to 2. The barrier runs from the Fermi level to the oxide's conduction edge. The bands' shift fades towards a far electrode because the two are shorted. The barrier's shift follows that of the bands back to the nearer interface, and a positive one raises the electrode's effective work function. A peak is one in the density of Kohn–Sham states on the oxide's atoms near the defect, between −5 and +2.8 eV, and isn't a charge transition level. An orbital of both spins that lay wholly on those atoms would count as two states.", "the_site_in_the_clean_stack_in_r²SCAN": [{"atom": "O77", "bonds_angstrom": ["Hf 2.01", "W 2.04", "W 2.21"], "bader_charge": -1.27}], "formation_energy_eV": {"HSE06": 3.36, "LAK": 3.64, "r²SCAN": 3.74, "PBEsol": 3.54}, "electron_barrier_of_the_clean_interface_eV": {"HSE06": 1.43, "LAK": 1.17, "r²SCAN": 1.04, "PBEsol": 0.79}, "shift_of_that_barrier_eV": {"HSE06": -0.04, "LAK": -0.02, "r²SCAN": -0.02, "PBEsol": 0.0}, "agreement_of_the_functionals": {"formation_energy": "the same sign in all, with a spread of 0.38 eV, or 11% of its mean size", "shift_of_the_barrier": "within 0.02 eV of zero in some, with a spread of 0.04 eV"}, "relaxed_structure": {"r²SCAN": {"bonds_angstrom": {"H244": {"W61": 1.85, "W62": 2.13, "Hf91": 2.17}}, "new_bonds_between_host_atoms_angstrom": {"W63–O79": 2.19, "O79–Hf89": 2.15}, "broken_bonds_angstrom": {"W73–O79": 3.8, "O79–Hf87": 3.48}, "largest_move_of_a_host_atom_angstrom": {"within 5 Å": 1.94, "beyond": 0.11}, "near_atoms_angstrom": {"H244": [0.0, 0.0, 0.0], "W61": [-0.09, -1.11, -1.48], "W62": [0.17, 1.55, -1.45], "Hf91": [0.89, -1.31, 1.48], "O107": [-0.09, -0.15, 2.93], "O79": [1.16, 2.75, -0.05], "W65": [-2.46, 0.92, -1.65], "W73": [2.74, -0.41, -1.43], "O81": [2.54, -1.87, 0.25], "O95": [2.5, -0.17, 2.21], "O80": [-2.84, -1.89, 0.5], "Hf86": [-2.94, 1.51, 1.14], "W64": [-2.73, -1.77, -1.46], "O97": [-0.53, -2.57, 2.47], "O94": [-2.83, -0.1, 2.35], "O99": [-1.52, 2.43, 2.38], "W74": [2.87, 2.22, -1.36]}}}, "other_minima_without_the_electronic_search": {"r²SCAN": [{"eV_higher": 0.12, "bonded_to": "two W and one Hf"}, {"eV_higher": 0.29, "bonded_to": "three W"}, {"eV_higher": 0.35, "bonded_to": "one Hf and one W"}, {"eV_higher": 0.39, "bonded_to": "three W"}]}, "electrons": {"HSE06": {"oxide_edges_nearest_the_defect_in_the_clean_stack_eV": {"valence": -4.25, "conduction": 1.43}, "those_edges_as_the_layer_of_defects_shifts_them_eV": {"valence": -4.29, "conduction": 1.4}, "peaks_that_it_adds_in_that_gap": "none found", "bader_electrons_gained_by_the_electrode": 0.47, "bader_charges": {"H244": -0.57, "W61": -0.04, "W62": 0.35, "Hf91": 2.52}, "their_changes_from_the_clean_stack": {"W61": -0.28, "W62": -0.08, "Hf91": -0.15}, "spin_on_the_near_atoms_muB": 0.21, "shift_of_the_oxide's_bands_eV_by_distance_from_that_interface": {"5 Å": -0.04, "8 Å": -0.03, "11 Å": -0.02, "14 Å": -0.02, "17 Å": -0.01}}, "LAK": {"oxide_edges_nearest_the_defect_in_the_clean_stack_eV": {"valence": -3.63, "conduction": 1.17}, "those_edges_as_the_layer_of_defects_shifts_them_eV": {"valence": -3.65, "conduction": 1.16}, "peaks_that_it_adds_in_that_gap": "none found", "bader_electrons_gained_by_the_electrode": 0.45, "bader_charges": {"H244": -0.62, "W61": -0.03, "W62": 0.35, "Hf91": 2.53}, "their_changes_from_the_clean_stack": {"W61": -0.26, "W62": -0.06, "Hf91": -0.15}, "spin_on_the_near_atoms_muB": 0.37, "shift_of_the_oxide's_bands_eV_by_distance_from_that_interface": {"5 Å": -0.02, "8 Å": -0.01, "11 Å": -0.01, "14 Å": -0.01, "17 Å": -0.01}}, "r²SCAN": {"oxide_edges_nearest_the_defect_in_the_clean_stack_eV": {"valence": -3.54, "conduction": 1.04}, "those_edges_as_the_layer_of_defects_shifts_them_eV": {"valence": -3.55, "conduction": 1.03}, "peaks_that_it_adds_in_that_gap": "none found", "bader_electrons_gained_by_the_electrode": 0.45, "bader_charges": {"H244": -0.58, "W61": -0.03, "W62": 0.35, "Hf91": 2.46}, "their_changes_from_the_clean_stack": {"W61": -0.27, "W62": -0.07, "Hf91": -0.16}, "spin_on_the_near_atoms_muB": 0.08, "shift_of_the_oxide's_bands_eV_by_distance_from_that_interface": {"5 Å": -0.02, "8 Å": -0.01, "11 Å": -0.01, "14 Å": -0.01, "17 Å": -0.01}}, "PBEsol": {"oxide_edges_nearest_the_defect_in_the_clean_stack_eV": {"valence": -3.19, "conduction": 0.79}, "those_edges_as_the_layer_of_defects_shifts_them_eV": {"valence": -3.19, "conduction": 0.79}, "peaks_that_it_adds_in_that_gap": "none found", "bader_electrons_gained_by_the_electrode": 0.44, "bader_charges": {"H244": -0.52, "W61": -0.03, "W62": 0.34, "Hf91": 2.34}, "their_changes_from_the_clean_stack": {"W61": -0.27, "W62": -0.08, "Hf91": -0.16}, "spin_on_the_near_atoms_muB": 0.0, "shift_of_the_oxide's_bands_eV_by_distance_from_that_interface": {"5 Å": -0.01, "8 Å": 0.0, "11 Å": 0.0, "14 Å": -0.01, "17 Å": -0.01}}}, "run_times": ["search of the defect's forms with the learned potential PET-MAD (243 atoms): 175 s on 16 vCPUs (AMD EPYC).", "relaxation with r²SCAN, 7 runs (243 atoms): 144 to 1,626 s each on 16 vCPUs (AMD EPYC, AMD EPYC 9755, AMD EPYC 9R45, Intel Xeon Platinum 8375C).", "single point with r²SCAN, 4 runs (243 atoms): 370 to 5,729 s each on 32 vCPUs (AMD EPYC, AMD EPYC 9755, Intel Xeon).", "relaxations with a learned potential, and not DFT (243 atoms): 5 s on one shared H100.", "single point with HSE06 (243 atoms): 525 s on one H200.", "run in the DFT code that needed a larger machine (243 atoms): 5,845 s on 60 vCPUs (Intel Xeon).", "single point with HSE06 (243 atoms): 477 s on one H100.", "single point with LAK, 2 runs (243 atoms): 4,608 to 6,562 s each on 32 vCPUs (AMD EPYC, AMD EPYC 9755).", "single point with PBEsol, 2 runs (243 atoms): 478 to 2,284 s each on 32 vCPUs (AMD EPYC, Intel Xeon)."]}